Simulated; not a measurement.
{"formula": "Nb", "space_group": "Im-3m", "property": "the elastic constants, and the bulk, shear and Young's moduli", "method": {"name": "small strains, starting from the crystal as relaxed in LDA", "program": "our DFT code", "run_in": "LDA", "as_run": ["Our DFT code strained the relaxed crystal, in LDA."], "in_general": "The cell is strained slightly along each independent direction, its atoms are relaxed, and the elastic constants are read from the stresses, in the ground state's own method and magnetic order. The moduli are Hill's means for a dense polycrystal at 0 K. They say how a perfect crystal gives at first, and nothing of when it yields or breaks. Our DFT code, VASP or ABINIT gives the forces and stresses, and our own scripts fit the constants to them. Outside our DFT code they also relax the atoms, and they correct VASP's stress for its cutoff."}, "notes": ["Our DFT code strained the relaxed crystal, in LDA."], "caution": "Some of these results are doubtful; see the notes after them.", "values": {"bulk_modulus_in_GPa": 192, "shear_modulus_in_GPa": 23, "Young's_modulus_in_GPa": 67}, "structure": {"cell": {"a": 3.247}, "sites": [["Nb", "2a", 0, 0, 0]], "relaxed_in": "LDA", "starting_structure": "a measured one from the Crystallography Open Database"}, "notes_on_the_results": {"notes": ["Elastic constants in GPa (atoms relaxed under strains of about 2%): C₁₁ = 276, C₁₂ = 150, C₄₄ = 10.1.", "A polycrystal, by Hill's mean: bulk modulus 192 GPa, shear modulus 23.2 GPa, Young's modulus 66.9 GPa, Poisson's ratio 0.44. The crystal is so anisotropic that the mean is only a rough guide, since Reuss's and Voigt's bounds put the shear modulus between 15.2 and 31.2 GPa."]}, "run_times": {"this_calculation": ["Our DFT code, LDA relaxation in a fixed cell for the elastic constants, 2 runs (1 atom, 29×29×29 k-mesh, 1 step): 8 to 11 s each on 4 vCPUs (AMD EPYC)."]}}